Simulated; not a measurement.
{"series": "Groups on a site of S, in monolayer WS₂", "what_changes": "what is put in", "about": "These values are gathered from the members' own records, and the series may have further members that aren't given here. A pair of members is compared in the methods that have both. The methods disagree on it if two put it in opposite orders, each by more than any stated margin, and it's otherwise too close to tell if one is within that margin. Signs are counted likewise. A percentage is null where the mean size is within the margin. Agreement between methods doesn't show that they're right.", "quantities": [{"quantity": "the neutral defect's formation energy, with every element from its own phase, in eV", "methods_and_checks": ["Plane-wave DFT, of single defects or pairs in free-standing monolayers, in cells of 72 to 252 sites at Γ, with no spin–orbit coupling. Each charge's lowest shape and spin was searched for, and charged cells are corrected to a lone defect. HSE06, r²SCAN+rVV10 and rev-vdW-DF2 are relaxed on their own lattices. The screened hybrid, whose exact exchange follows the sheet's screening, is a single point on HSE06's structure. X_Y is X on a site of Y, v a vacancy, ad an adatom and i an interstitial. The levels missed their lab check, by about 15% of the gap against 12 that were measured on substrates, and ordered those no better than chance. HSE06's type of doping was right in 24 of 26 cases. No formation energy was checked against a measurement."], "members": [{"member": "CH_S", "note": "In r²SCAN+rVV10 and rev-vdW-DF2 a carrier spreads over the cell, unlike in HSE06.", "HSE06": 2.71, "r²SCAN+rVV10": 2.56, "rev-vdW-DF2": 2.48}, {"member": "CH₂_S", "HSE06": 2.11, "r²SCAN+rVV10": 2.08, "rev-vdW-DF2": 2.1}, {"member": "NH_S", "HSE06": 0.13, "r²SCAN+rVV10": -0.08, "rev-vdW-DF2": -0.01}, {"member": "CH₃_S", "note": "At the charge 0 the same atoms were 0.7 eV lower as another defect, in HSE06, which isn't counted.", "HSE06": 3.37, "r²SCAN+rVV10": 3.31, "rev-vdW-DF2": 3.39}, {"member": "NH₂_S", "HSE06": 1.76, "r²SCAN+rVV10": 1.57, "rev-vdW-DF2": 1.71}, {"member": "NH₃_S", "note": "At the charge 0 the same atoms were 2.1 eV lower as another defect, in HSE06, which isn't counted.", "HSE06": 2.25, "r²SCAN+rVV10": 2.05, "rev-vdW-DF2": 2.08}, {"member": "CN_S", "HSE06": 4.07, "r²SCAN+rVV10": 3.77, "rev-vdW-DF2": 3.68}, {"member": "N₂_S", "note": "At the charge 0 the same atoms were 0.8 eV lower as another defect, in HSE06, which isn't counted.", "HSE06": 3.87, "r²SCAN+rVV10": 3.34, "rev-vdW-DF2": 3.41}, {"member": "CF_S", "HSE06": 0.91, "r²SCAN+rVV10": 0.62, "rev-vdW-DF2": 0.6}, {"member": "SiH_S", "HSE06": 2.82, "r²SCAN+rVV10": 2.81, "rev-vdW-DF2": 2.69}, {"member": "PH_S", "HSE06": 0.89, "r²SCAN+rVV10": 0.96, "rev-vdW-DF2": 1.0}], "agreement": {"margin": 0.1, "all methods": {"on_each_member's_sign": {"agree": 10, "disagree": 0, "too_close_to_tell": 1}, "on_each_pair's_order": {"agree": 52, "disagree": 0, "too_close_to_tell": 3}}, "r²SCAN+rVV10 against HSE06": {"on_each_member's_sign": {"agree": 10, "disagree": 0, "too_close_to_tell": 1}, "on_each_pair's_order": {"agree": 52, "disagree": 0, "too_close_to_tell": 3}, "mean_difference": -0.173, "mean_absolute_difference_as_percent_of_the_mean_size": 8.2, "mean_absolute_difference_in_changes_between_members_as_percent_of_their_mean_size": 12.7}, "rev-vdW-DF2 against HSE06": {"on_each_member's_sign": {"agree": 10, "disagree": 0, "too_close_to_tell": 1}, "on_each_pair's_order": {"agree": 52, "disagree": 0, "too_close_to_tell": 3}, "mean_difference": -0.16, "mean_absolute_difference_as_percent_of_the_mean_size": 8.1, "mean_absolute_difference_in_changes_between_members_as_percent_of_their_mean_size": 13.9}}}, {"quantity": "the (+1/0) level, in eV above the middle of each method's own gap", "methods_and_checks": ["Plane-wave DFT, of single defects or pairs in free-standing monolayers, in cells of 72 to 252 sites at Γ, with no spin–orbit coupling. Each charge's lowest shape and spin was searched for, and charged cells are corrected to a lone defect. HSE06, r²SCAN+rVV10 and rev-vdW-DF2 are relaxed on their own lattices. The screened hybrid, whose exact exchange follows the sheet's screening, is a single point on HSE06's structure. X_Y is X on a site of Y, v a vacancy, ad an adatom and i an interstitial. The levels missed their lab check, by about 15% of the gap against 12 that were measured on substrates, and ordered those no better than chance. HSE06's type of doping was right in 24 of 26 cases. No formation energy was checked against a measurement."], "members": [{"member": "CH_S", "note": "No such level was found in or near the gap."}, {"member": "CH₂_S", "note": "No such level was found in or near the gap."}, {"member": "NH_S", "note": "No such level was found in or near the gap."}, {"member": "CH₃_S", "note": "HSE06's gap is 2.36 eV. At the charge 0 the same atoms were 0.7 eV lower as another defect, in HSE06, which isn't counted.", "HSE06": 0.08, "screened hybrid": 0.07, "r²SCAN+rVV10": 0.07, "rev-vdW-DF2": 0.06}, {"member": "NH₂_S", "note": "HSE06's gap is 2.36 eV. In HSE06 at the charge +1 the group has parted, so this level includes breaking its bond.", "HSE06": -0.09, "screened hybrid": -0.02, "r²SCAN+rVV10": 0.01, "rev-vdW-DF2": 0.06}, {"member": "NH₃_S", "note": "HSE06's gap is 2.36 eV. In HSE06 at the charge +1 the group has parted, so this level includes breaking its bond. At the charge 0 the same atoms were 2.1 eV lower as another defect, in HSE06, which isn't counted.", "HSE06": -0.84, "screened hybrid": -0.79, "r²SCAN+rVV10": -0.77, "rev-vdW-DF2": -0.92}, {"member": "CN_S", "note": "HSE06's gap is 2.36 eV.", "HSE06": -0.42, "screened hybrid": -0.46, "r²SCAN+rVV10": -0.44, "rev-vdW-DF2": -0.43}, {"member": "N₂_S", "note": "HSE06's gap is 2.36 eV. At the charge 0 the same atoms were 0.8 eV lower as another defect, in HSE06, which isn't counted.", "HSE06": -1.01, "screened hybrid": -1.05, "r²SCAN+rVV10": -1.0, "rev-vdW-DF2": -0.89}, {"member": "CF_S", "note": "HSE06's gap is 2.36 eV. The defect overlaps its images, so this value depends on the cell's size. In r²SCAN+rVV10 it moves by -0.16 eV from Γ to the zone's boundary.", "HSE06": -1.41, "screened hybrid": -1.37, "r²SCAN+rVV10": -1.25, "rev-vdW-DF2": -1.2}, {"member": "SiH_S", "note": "HSE06's gap is 2.36 eV. The defect overlaps its images, so this value depends on the cell's size. In r²SCAN+rVV10 it moves by -0.14 eV from Γ to the zone's boundary.", "HSE06": -1.38, "screened hybrid": -1.35, "r²SCAN+rVV10": -1.24, "rev-vdW-DF2": -1.17}, {"member": "PH_S", "note": "No such level was found in or near the gap."}], "agreement": {"margin": 0.1, "all methods": {"on_each_member's_sign": {"agree": 5, "disagree": 0, "too_close_to_tell": 2}, "on_each_pair's_order": {"agree": 18, "disagree": 0, "too_close_to_tell": 3}}, "screened hybrid against HSE06": {"on_each_member's_sign": {"agree": 5, "disagree": 0, "too_close_to_tell": 2}, "on_each_pair's_order": {"agree": 19, "disagree": 0, "too_close_to_tell": 2}, "mean_difference": 0.0143, "mean_absolute_difference_as_percent_of_the_mean_size": 5.4, "mean_absolute_difference_in_changes_between_members_as_percent_of_their_mean_size": 7.3}, "r²SCAN+rVV10 against HSE06": {"on_each_member's_sign": {"agree": 5, "disagree": 0, "too_close_to_tell": 2}, "on_each_pair's_order": {"agree": 19, "disagree": 0, "too_close_to_tell": 2}, "mean_difference": 0.0643, "mean_absolute_difference_as_percent_of_the_mean_size": 9.8, "mean_absolute_difference_in_changes_between_members_as_percent_of_their_mean_size": 12.2}, "rev-vdW-DF2 against HSE06": {"on_each_member's_sign": {"agree": 5, "disagree": 0, "too_close_to_tell": 2}, "on_each_pair's_order": {"agree": 18, "disagree": 0, "too_close_to_tell": 3}, "mean_difference": 0.0829, "mean_absolute_difference_as_percent_of_the_mean_size": 15.3, "mean_absolute_difference_in_changes_between_members_as_percent_of_their_mean_size": 19.5}}}, {"quantity": "the (0/-1) level, in eV above the middle of each method's own gap", "methods_and_checks": ["Plane-wave DFT, of single defects or pairs in free-standing monolayers, in cells of 72 to 252 sites at Γ, with no spin–orbit coupling. Each charge's lowest shape and spin was searched for, and charged cells are corrected to a lone defect. HSE06, r²SCAN+rVV10 and rev-vdW-DF2 are relaxed on their own lattices. The screened hybrid, whose exact exchange follows the sheet's screening, is a single point on HSE06's structure. X_Y is X on a site of Y, v a vacancy, ad an adatom and i an interstitial. The levels missed their lab check, by about 15% of the gap against 12 that were measured on substrates, and ordered those no better than chance. HSE06's type of doping was right in 24 of 26 cases. No formation energy was checked against a measurement."], "members": [{"member": "CH_S", "note": "HSE06's gap is 2.36 eV. In r²SCAN+rVV10, rev-vdW-DF2 and r²SCAN+rVV10 with spin–orbit coupling a carrier spreads over the cell, unlike in HSE06.", "HSE06": -0.6, "screened hybrid": -0.56, "r²SCAN+rVV10": -0.48, "rev-vdW-DF2": -0.44}, {"member": "CH₂_S", "note": "No such level was found in or near the gap."}, {"member": "NH_S", "note": "No such level was found in or near the gap."}, {"member": "CH₃_S", "note": "HSE06's gap is 2.36 eV. At the charge 0 the same atoms were 0.7 eV lower as another defect, in HSE06, which isn't counted.", "HSE06": 0.97, "screened hybrid": 0.97, "r²SCAN+rVV10": 0.92, "rev-vdW-DF2": 0.75}, {"member": "NH₂_S", "note": "HSE06's gap is 2.36 eV.", "HSE06": 1.04, "screened hybrid": 1.05, "r²SCAN+rVV10": 0.99, "rev-vdW-DF2": 0.8}, {"member": "NH₃_S", "note": "HSE06's gap is 2.36 eV. At the charge 0 the same atoms were 2.1 eV lower as another defect, in HSE06, which isn't counted. At the charge -1 the same atoms were 0.2 eV lower as another defect, in r²SCAN+rVV10's rough search, which isn't counted.", "HSE06": 0.87, "screened hybrid": 0.86, "r²SCAN+rVV10": 0.85, "rev-vdW-DF2": 0.86}, {"member": "CN_S", "note": "HSE06's gap is 2.36 eV.", "HSE06": 0.72, "screened hybrid": 0.67, "r²SCAN+rVV10": 0.68, "rev-vdW-DF2": 0.72}, {"member": "N₂_S", "note": "HSE06's gap is 2.36 eV. At the charge -1, r²SCAN+rVV10 has another shape or spin than HSE06, and rev-vdW-DF2 starts from that. At the charge 0 the same atoms were 0.8 eV lower as another defect, in HSE06, which isn't counted. At the charge -1 the same atoms were 0.7 eV lower as another defect, in r²SCAN+rVV10's rough search, which isn't counted.", "HSE06": 1.11, "screened hybrid": 1.25, "r²SCAN+rVV10": 1.11, "rev-vdW-DF2": 0.88}, {"member": "CF_S", "note": "HSE06's gap is 2.36 eV. In r²SCAN+rVV10 with spin–orbit coupling a carrier spreads over the cell, unlike in HSE06.", "HSE06": -0.52, "screened hybrid": -0.47, "r²SCAN+rVV10": -0.41, "rev-vdW-DF2": -0.39}, {"member": "SiH_S", "note": "HSE06's gap is 2.36 eV.", "HSE06": -0.36, "screened hybrid": -0.32, "r²SCAN+rVV10": -0.29, "rev-vdW-DF2": -0.27}, {"member": "PH_S", "note": "No such level was found in or near the gap."}], "agreement": {"margin": 0.1, "all methods": {"on_each_member's_sign": {"agree": 8, "disagree": 0}, "on_each_pair's_order": {"agree": 20, "disagree": 1, "too_close_to_tell": 7}}, "screened hybrid against HSE06": {"on_each_member's_sign": {"agree": 8, "disagree": 0}, "on_each_pair's_order": {"agree": 24, "disagree": 0, "too_close_to_tell": 4}, "mean_difference": 0.0275, "mean_absolute_difference_as_percent_of_the_mean_size": 5.5, "mean_absolute_difference_in_changes_between_members_as_percent_of_their_mean_size": 7.4}, "r²SCAN+rVV10 against HSE06": {"on_each_member's_sign": {"agree": 8, "disagree": 0}, "on_each_pair's_order": {"agree": 24, "disagree": 0, "too_close_to_tell": 4}, "mean_difference": 0.0175, "mean_absolute_difference_as_percent_of_the_mean_size": 7.4, "mean_absolute_difference_in_changes_between_members_as_percent_of_their_mean_size": 9.8}, "rev-vdW-DF2 against HSE06": {"on_each_member's_sign": {"agree": 8, "disagree": 0}, "on_each_pair's_order": {"agree": 20, "disagree": 0, "too_close_to_tell": 8}, "mean_difference": -0.04, "mean_absolute_difference_as_percent_of_the_mean_size": 17.4, "mean_absolute_difference_in_changes_between_members_as_percent_of_their_mean_size": 23.2}}}]}